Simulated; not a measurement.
{"formula": "CaPt4Ga2", "space_group": "P4_2/mnm", "property": "orbital make-up of the electronic states", "method": {"name": "r²SCAN, with Löwdin's projections of the states", "program": "our DFT code", "known_error": "In our tests on 61 crystals, our DFT code and VASP agreed within 0.05 eV on a centre and 1 point on a share nine times in ten, but another choice of orbitals often changes a share by 10 to 60% of itself, and typically moves a centre by 0.1 eV, or by 0.3 for an early metal's d and 0.7 for a metal's p."}, "notes": ["Our DFT code projects the states on free atoms' orbitals, made orthogonal by Löwdin's method, and our own script averages over energy, so counts and shares are approximate.", "A shell's centre is the mean energy of the middle 80% of its filled states, over all its element's atoms, and its marks are the means around their 10% and 90% points. Its count includes its share of the bonds, so a formally empty shell has one too.", "Energies are from the Fermi level, and states are counted down to −12 eV, or −17 for Ga 4s and Ga 4p. A shell may have gaps between its marks, so its centre is a mean and needn't be a level. Weight in a distant band can pull a mark far out, and the centre too.", "Densities of states are of both spins, and are converged to about 5%, except beside narrow peaks and in dips. Those at the Fermi level are averaged over about 0.1 eV, so beside a steep edge they take in its tail.", "The rest of the states lies in shells that aren't named, such as most elements' outer s, or in no orbital, as between the atoms. Most metals' empty p shells aren't projected on, so their neighbours' counts and shares take in part of that weight.", "The empty d shell of Ca is projected on for the shares, and not for the counts.", "The d shell of Ca is wide enough to take in part of the neighbours' states, so its weight at the Fermi level can be too high.", "These states are calculated without spin–orbit coupling, which would split Pt 5d."], "values": {"filled_shells": {"Pt 5d": {"electrons_per_atom": 9.0, "centre_eV": -3.37, "lower_mark_eV": -5.6, "upper_mark_eV": -1.3}, "Ga 4s": {"electrons_per_atom": 1.3, "centre_eV": -7.33, "lower_mark_eV": -9.3, "upper_mark_eV": -1.8}, "Ga 4p": {"electrons_per_atom": 2.3, "centre_eV": -3.93, "lower_mark_eV": -6.7, "upper_mark_eV": -1.0}}, "states_at_the_fermi_level_per_eV_per_atom": 0.37, "mean_states_per_eV_per_atom_in_ranges_from_the_fermi_level": {"−1.5 to 0 eV": 0.67, "−0.3 to 0 eV": 0.36, "0 to 0.3 eV": 0.37, "0 to 1.5 eV": 0.36}, "shares_at_the_fermi_level_percent": {"Pt 5d": 51, "Ga 4p": 20, "Ca 3d": 9, "Ga 4s": 8, "the rest": 12}, "states_at_the_fermi_level_per_eV_per_atom_of_its_element": {"Ca 3d": 0.22, "Pt 5d": 0.33, "Ga 4s": 0.11, "Ga 4p": 0.26}}, "structure": {"cell": {"a": 7.784, "c": 3.973}, "sites": [["Ca", "2a", 0, 0, 0], ["Pt", "8i", 0.1662, 0.5803, 0], ["Ga", "4f", 0.2738, 0.2738, 0]], "relaxed_in": "r²SCAN", "starting_structure": "a calculated one from the Alexandria database"}, "ground_state": {"method": "r²SCAN", "program": "our DFT code", "energy_above_hull_meV_per_atom": 29, "magnetic_order": "none"}, "notes_on_the_results": {"notes": ["Within 1.5 eV of the Fermi level the density of states, per eV and atom and averaged over about 0.1 eV, is highest (1.36) at −1.30 eV. Within 1.5 eV of the Fermi level it is lowest (0.27) at +0.55 eV."]}, "run_times": {"this_property": ["Our DFT code, r²SCAN single point with density of states, 2 runs (14 atoms, 225 k-points, 1,377-point k-mesh for the density of states): 28 to 37 s each on 16 vCPUs (AMD EPYC).", "Of these, the runs added for the analysis of the shells (methods run: r²SCAN) used 9.9 vCPU-minutes.", "Of these, the runs added for the analysis of the Fermi level (methods run: r²SCAN) used 7.5 vCPU-minutes.", "A calculation may also rest on runs that weren't added for it."]}}